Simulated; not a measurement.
{"formula": "Ga5As3S3", "space_group": "Pmm2", "property": "point defect", "of": {"defect": "S on Ga's site", "site": ["Ga", "2h", 0.5, 0.1748, 0.5042]}, "method": {"name": "HSE06 supercell at one k-point, with the atoms held where r²SCAN left them after a search in PBEsol, and corrected for its size", "program": "VASP 6.6.1, with our DFT code for the band gap and the permittivities, and pydefect 0.10.1 for the correction", "known_error": "This sort of defect wasn't checked systematically, but donors' levels deeper than 0.1 eV were 0.3 eV from measured ones on average, and anion vacancies' 0.5 eV; it binds localised holes less deeply than our study in r²SCAN, by up to 2 eV in the widest gaps."}, "notes": ["VASP then ran HSE06 on six of the defect's structures and on the perfect cell, with the atoms held. Those are the states that were stable in r²SCAN or might become so, and the hybrid hasn't tested any other charge. The valence-band top is the perfect cell's highest level, moved by r²SCAN's step from its k-point to the true top, and the gap of 1.7 eV is HSE06's by our DFT code.", "The remaining notes are on the crystal's structure and ground state.", "The gap in r²SCAN is typically 20 to 30% too narrow, by our tests."], "caution": "Some of these results are doubtful; see the notes after them.", "structure": {"cell": {"a": 3.884, "b": 11.606, "c": 5.577}, "sites": [["Ga", "1a", 0, 0, 0], ["Ga", "2g", 0, 0.3454, 0.0274], ["Ga", "2h", 0.5, 0.1748, 0.5042], ["As", "1c", 0.5, 0, 0.2597], ["As", "2g", 0, 0.1767, 0.7627], ["S", "1b", 0, 0.5, 0.7964], ["S", "2h", 0.5, 0.3401, 0.2738]], "relaxed_in": "r²SCAN", "starting_structure": "a calculated one, made by putting other elements into a structure from the Materials Project or the Crystallography Open Database and relaxing it with the learned potential PET-OMat"}, "values": {"host_band_gap_eV": 1.71, "stable_charges": [1, 0, -1, -3], "further_charges_may_be_stable": true, "transition_levels": [{"charges": "+1/0", "above_valence_band_eV": 0.59, "below_conduction_band_eV": 1.12}, {"charges": "0/-1", "above_valence_band_eV": 0.64, "below_conduction_band_eV": 1.07}, {"charges": "-1/-3", "above_valence_band_eV": 1.65, "below_conduction_band_eV": 0.06}]}, "ground_state": {"method": "r²SCAN", "program": "our DFT code", "energy_above_hull_meV_per_atom": 20, "magnetic_order": "none"}, "notes_on_the_results": {"notes": ["Charges from +3 to −3 were calculated, in a supercell of 55 atoms whose images lie 9.6 Å apart. There, at one mean-value k-point, away from Γ, VASP relaxed 29 defect structures with PBEsol, and then, with r²SCAN, the best at each charge that the defect held. A relaxation stops, often at its first step in the second functional, once it is predicted to gain under 4 meV more in the first or 8 meV in the second, and that gain is counted. One that runs out of steps may have up to 50 meV left. The size correction (after Kumagai and Oba) uses a static permittivity of 10.2 to 12.7 by axis. Of three sites it is on the one that is lowest at a charge of +3, by 0.02 and 0.25 eV in PBEsol. Its other charges were started only there, and on another site its levels may differ.", "As the Fermi level rises through the gap, the defect's charge goes from +1 to 0, then −1, then −3. (+1/0) lies 0.59 eV above the valence-band top and 1.12 eV below the conduction-band bottom. (0/−1) lies 0.64 eV above the valence-band top and 1.07 eV below the conduction-band bottom. (−1/−3) lies 1.65 eV above the valence-band top and 0.06 eV below the conduction-band bottom. It takes more than one electron at once, but there the charge −2 lies 0.00 eV higher, so near that a negative U isn't shown.", "Counting from the valence-band top, the study from r²SCAN's energies, in the same gap, has (+1/0) at 0.41 eV; (0/−1) at 0.60 eV; (−1/−2) at 1.45 eV; (−2/−3) at 1.60 eV. That study's energy at a charge of 0 isn't plain r²SCAN's, whose self-interaction tends to spread a carrier. The trapped hole's energy is taken from its orbital, as calculated in the same structure without that carrier.", "At a charge of +1, it has 3 As at 2.35 to 2.41 Å, where Ga had 1 S at 2.31 Å and 3 As at 2.42 to 2.44 Å (of which 1 S is now 3.02 Å away). At a charge of 0, with one unpaired electron and 54% of the atoms' spin on two As, it has 3 As at 2.33 to 2.52 Å, where Ga had 1 S at 2.31 Å and 3 As at 2.42 to 2.44 Å (of which 1 S is now 3.19 Å away), and lies 0.6 Å off the site. At a charge of −1, it has 2 As at 2.25 Å, where Ga had 1 S at 2.31 Å and 3 As at 2.42 to 2.44 Å (of which 1 As is now 3.29 Å away and 1 S is now 2.89 Å away), and lies 1.1 Å off the site. At a charge of −3, it has 1 S at 2.05 Å and 1 Ga at 2.25 Å, where Ga had 1 S at 2.31 Å and 3 As at 2.42 to 2.44 Å (of which 3 As are now 3.06 to 3.57 Å away), and lies 2.0 Å off the site, and one S atom has moved 1.4 Å away from the defect's site.", "With self-interaction taken out, the study in r²SCAN traps a hole 0.60 eV from the valence-band top, at a charge of 0. Methods can differ by half an eV or more on such a carrier, even on one structure.", "That near the conduction-band bottom, and at so high a charge, (−1/−3) may not lie in the gap at all, given the error of the correction for the cell's size.", "At a charge of −3 it has moved so far that it is really an interstitial beside a vacancy. Only the nearest neighbours are listed, so longer bonds may be left out.", "The charge 0 is stable by only 0.03 eV, which is within this method's error, so it may not be stable at all."]}, "run_times": {"this_property": ["Our DFT code, r²SCAN single point (11 atoms, 32 k-points): 12 s on 4 vCPUs (Intel Xeon).", "Our DFT code, HSE06 single point with band energies (11 atoms, 64 k-points, bands at 4 k-points): 1.8 min on 16 vCPUs (AMD EPYC).", "Our DFT code, r²SCAN single point with band energies (11 atoms, 72 k-points, bands at 4 k-points): 20 s on 4 vCPUs (Intel Xeon).", "Our DFT code, r²SCAN DFPT Γ-point phonons, permittivity and Born charges with their ground state (11 atoms, 100 k-points, further k-points of its own for the field's response): 2.2 min on 16 vCPUs (Intel Xeon).", "pydefect, finite-size charge corrections, 41 runs: 2 to 5 s each on 4 vCPUs (AMD EPYC), summing to 1.8 min.", "Its runs, timed or not, include those on the perfect crystal, and the semilocal search for the defect's structures."]}}